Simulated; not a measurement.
{"formula": "SrMgSnSe4", "space_group": "Fdd2", "property": "refractive index and optical absorption", "method": {"name": "r²SCAN+rVV10 by independent particles, moved to HSE06's gap, without excitons, local fields, phonons or spin–orbit coupling", "program": "dft", "known_error": "In our tests on 54 crystals with direct gaps over 1.2 eV, it missed the refractive index measured below the gap by 3% on average, while Abbe numbers were about a quarter too high, and absorption near the edge was often only half the measured."}, "notes": ["The onsets share the error of HSE06's gap. In our tests on 150 semiconductors to which it gave 1 to 4 eV, HSE06 missed the measured gap by 0.3 eV on average, and was up to about 1 eV too narrow in ionic ones.", "The remaining notes are on the crystal's structure and ground state.", "The gap in r²SCAN+rVV10 is typically 20 to 30% too narrow, by our tests."], "caution": "Some of these results are doubtful; see the notes after them.", "values": {"refractive_index_at_long_wavelengths": 2.41, "electronic_permittivity": 5.79, "refractive_index_at_589_nm": 2.59, "refractive_index_at_589_nm_by_polarisation": {"along a": 2.52, "along b": 2.5, "along c": 2.75}, "birefringence_at_long_wavelengths": 0.178, "birefringence_at_589_nm": 0.248, "abbe_number": 8.4, "onset_of_direct_absorption_at_1_per_μm_eV": 2.89, "onset_above_band_gap_eV": 0.04, "onset_of_direct_absorption_at_10_per_μm_eV": 3.17, "direct_absorption_at_589_nm_per_μm": 0, "efficiency_of_an_ideal_solar_cell_0.5_μm_thick_by_direct_absorption_percent": 5.9}, "structure": {"cell": {"a": 21.787, "b": 21.918, "c": 13.425}, "sites": [["Sr", "8a", 0, 0, 0], ["Sr", "8a", 0, 0, 0.496], ["Sr", "16b", 0.0018, 0.2473, 0.9976], ["Mg", "16b", 0.0732, 0.3745, 0.283], ["Mg", "16b", 0.1126, 0.3764, 0.7501], ["Sn", "16b", 0.0693, 0.1252, 0.2067], ["Sn", "16b", 0.1151, 0.1246, 0.7473], ["Se", "16b", 0.0319, 0.1232, 0.8767], ["Se", "16b", 0.0328, 0.3758, 0.6137], ["Se", "16b", 0.037, 0.3743, 0.1026], ["Se", "16b", 0.0389, 0.1268, 0.3875], ["Se", "16b", 0.1231, 0.2147, 0.6286], ["Se", "16b", 0.1236, 0.0365, 0.6249], ["Se", "16b", 0.124, 0.0348, 0.1288], ["Se", "16b", 0.1241, 0.2146, 0.1257]], "relaxed_in": "r²SCAN+rVV10", "starting_structure": "a measured one from the Crystallography Open Database"}, "ground_state": {"method": "r²SCAN+rVV10", "program": "dft", "energy_above_hull_meV_per_atom": 4, "magnetic_order": "none"}, "notes_on_the_results": {"notes": ["Every transition is moved up by 0.45 eV, which makes the least direct gap 2.85 eV, as in HSE06. That is also its band gap.", "The transition across r²SCAN+rVV10's least direct gap, at Γ, is allowed: its Kane energy 2|p|²/m is 3.40 eV, as a mean over polarisations (0.00 along a, 0.00 along b and 10 along c). Another strong transition lies only 0.11 eV higher, and isn't counted.", "Some polarisation reaches 1 per μm at 2.85 eV, and at 2.96 eV all of them do, a spread of 0.10 eV. By axis, it is first reached at 2.96 eV along a, 2.95 eV along b and 2.85 eV along c.", "Up to 10 eV, the mean ε₂, smoothed by 0.1 eV, has peaks of 5.2 at 3.5 eV and 9.9 at 6.3 eV.", "Sunlight (AM1.5G) offers 2.7 mA/cm² above the band gap of 2.85 eV, of which a film 500 nm thick on a mirror, with no reflection at its front, absorbs 2.5. With only the radiative loss of a perfect absorber with that gap, a film's efficiency would be 5.9%.", "Spin–orbit coupling, which is left out, narrows the least direct gap by 0.10 eV, and may move the onsets by as much."]}, "run_times": {"this_property": ["HSE06 single point with band energies (56 atoms, 4 k-points, bands at 3 k-points): 5.9 min on 32 vCPUs (Intel Xeon).", "r²SCAN+rVV10 single point with independent-particle optics (56 atoms, 16 k-points, 321 empty bands, k·p interpolation between the k-points): 21 min on 32 vCPUs (AMD EPYC).", "r²SCAN+rVV10 single point with independent-particle optics (56 atoms, 16 k-points, 1 k-point for the optics, 142 empty bands): 2.3 min on 16 vCPUs (AMD EPYC).", "Together these used 15 vCPU-hours."]}}